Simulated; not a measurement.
{"formula": "Co3Ir5", "space_group": "C2/c", "property": "magnetocrystalline anisotropy and orbital moments", "method": {"name": "r²SCAN with spin–orbit coupling, in the projected form, by second variation, summed by tetrahedra, without the spins' canting", "program": "dft", "known_error": "On 20 ferromagnetic metals in our tests, given their measured structures and orders, it had the measured easy direction for 16 and the anisotropy constant within a factor of two for 10, but another order can reverse its sign. r²SCAN has no unique form for spins that can tilt. On 60 random magnets with small cells, in the DFT code but with smearing, older PAW data and coarser k-meshes, the spin–orbit part in its multicollinear form, which we trust less, differed from the projected form's by a median of 21%, and had the other sign for 6."}, "notes": ["The anisotropy field is 2K/M, the magnetic hardness is √(K/μ₀M²), and the bound on the energy product is for a coercivity as large as that field.", "With so heavy an element, second variation can be a third off a self-consistent result.", "The anisotropy is for 0 K, and includes the dipolar energy. We haven't tested the orbital moments against measurements.", "An element's sites are numbered as they come in the structure.", "The remaining notes are on the crystal's structure and ground state.", "r²SCAN puts the magnetic metals Cr, Fe and Co too low in energy beside many of their compounds, so one that has been made can seem unstable, most of all where that element is among its competing phases.", "r²SCAN can give a metal moments that are too large, or that the real one lacks, and can choose the wrong order."], "structure": {"cell": {"a": 10.066, "b": 9.259, "c": 5.029, "beta": 116.16}, "sites": [["Co", "4e", 0, 0.0432, 0.25], ["Co", "8f", 0.1248, 0.289, 0.4964], ["Ir", "4e", 0, 0.5405, 0.25], ["Ir", "8f", 0.1223, 0.207, 0.0025], ["Ir", "8f", 0.2457, 0.0416, 0.7451]], "relaxed_in": "r²SCAN", "starting_structure": "a calculated one from the Alexandria database"}, "values": {"anisotropy_constant_MJ_per_m3": 0.92, "anisotropy_energy_meV_per_magnetic_atom": 0.2, "easy_axis": "[−0.08 0 1]", "hard_axis": "[0.89 0 1]", "direction_is_clear_of_the_k_point_error": true, "anisotropy_field_T": 2.8, "magnetic_hardness_parameter": 1.28, "bound_on_the_energy_product_kJ_per_m3": 141, "spin_magnetisation_T": 0.84, "orbital_moments_μB": {"spins along [−0.08 0 1]": {"Co1": 0.073, "Co2": 0.09, "Ir1": 0.038, "Ir2": 0.043, "Ir3": 0.029}, "spins along b": {"Co1": 0.076, "Co2": 0.082, "Ir1": 0.008, "Ir2": 0.052, "Ir3": 0.015}}}, "ground_state": {"method": "r²SCAN", "program": "dft", "energy_above_hull_meV_per_atom": 42, "magnetic_order": "ferromagnetic"}, "notes_on_the_results": {"notes": ["Spin–orbit coupling is added to the collinear state by second variation. In r²SCAN the spin moments within atomic spheres are Co1 2.02, Co2 2.08, Ir1 0.23, Ir2 0.50, Ir3 0.30 μB. The magnetic atoms are taken to be those of Co1 and Co2.", "The easiest direction is [−0.08 0 1]. Spins along b cost 0.202 meV per magnetic atom more, and along [0.89 0 1], the hardest, 1.081. The barrier between the first two is K = 0.92 MJ/m³, to within about 0.11 from the k-points and how they are summed.", "In meV per magnetic atom, the energy along b less that along [−0.08 0 1] is made of +0.203 from spin–orbit coupling in second variation with smearing, −0.002 from removing the smearing and +0.001 from the dipolar fields between the atoms (without a sample's shape). Half the change in each element's spin–orbit energy is Co −0.141, Ir +0.394. That splits what two elements cause together equally between them, and would add up to the first part if second order were exact.", "Orbital moments are means over a site's atoms, projected on orthogonalised (Löwdin) atomic orbitals, in second variation, and positive where parallel to the atom's spin.", "The dipolar part is summed over the spin density of the run without spin–orbit coupling. It leaves out each atom's field on itself, taking an atom to be all the points that lie nearest to it.", "In its projected form, r²SCAN sees the spin density only along the direction that is being tested, so a tilt of the spins away from that direction has no exchange field. Symmetry lets the spins cant when they lie along some of these directions. The projected form leaves out the energy of that canting, which can exceed the whole anisotropy, and reverse its sign.", "The finest k-mesh has 5,292 points. The directions' energies are summed on it by tetrahedra, which have no smearing but converge more slowly with the k-mesh. The density, the spin and orbital moments and the elements' shares have a Gaussian smearing of 0.1 eV. The PAW data and the cutoff, of 627 eV, are the defaults of the DFT code."]}, "run_times": {"this_property": ["r²SCAN single point (16 atoms, 196 k-points, spin-polarised): 85 s on 8 vCPUs (Intel Xeon).", "NumPy and SciPy, dipolar sum over the spin density: 11 s on 8 vCPUs (Intel Xeon).", "r²SCAN single point with force-theorem magnetic anisotropy, continued from the converged state, 2 runs (16 atoms, 196 k-points, spin-polarised): 22 min (1,568-point k-mesh for the non-self-consistent bands) and 62 min (5,292-point k-mesh for the non-self-consistent bands) on 8 vCPUs (Intel Xeon).", "Together these used 11 vCPU-hours."]}}